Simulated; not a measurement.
{"formula": "ScIrAl2", "space_group": "Cmcm", "property": "electric field gradients and quadrupole couplings", "method": {"name": "r²SCAN", "program": "dft", "known_error": "These runs use's own PAW data, which differ from the ground state's."}, "notes": ["The gradients are for atoms at rest. Vzz is the tensor's principal value of largest size. A coupling is the size of eQVzz/h, for the isotope's tabulated quadrupole moment Q (Stone, IAEA, INDC(NDS)-0833, 2021).", "Spin–orbit coupling is left out, which can move the gradients at and beside Ir. In our tests it moved some heavy elements' by next to nothing, and Bi's in Bi₂Se₃ by over half."], "caution": "Some of these results are doubtful; see the notes after them.", "values": {"sites": {"Sc": {"Vzz_1e21_V_per_m2": -5.72, "asymmetry": 0.75, "isotope": "45Sc", "quadrupole_coupling_size_MHz": 30.4, "highest_NQR_line_MHz": 6.13}, "Ir": {"Vzz_1e21_V_per_m2": -7.75, "asymmetry": 0.03, "Vzz_axis": "along a", "isotope": "191Ir", "quadrupole_coupling_size_MHz": 153, "highest_NQR_line_MHz": 76.4}, "Al": {"Vzz_1e21_V_per_m2": 2.16, "asymmetry": 0.28, "isotope": "27Al", "quadrupole_coupling_size_MHz": 7.66, "highest_NQR_line_MHz": 2.26}}}, "structure": {"cell": {"a": 4.107, "b": 9.554, "c": 7.025}, "sites": [["Sc", "4c", 0, 0.0701, 0.25], ["Ir", "4c", 0, 0.7871, 0.25], ["Al", "8f", 0, 0.353, 0.0529]], "relaxed_in": "r²SCAN", "starting_structure": "a calculated one from the Alexandria database"}, "ground_state": {"method": "r²SCAN", "program": "dft", "energy_above_hull_meV_per_atom": 75, "magnetic_order": "none"}, "notes_on_the_results": {"notes": ["By Löwdin's projections in the DFT code, Ir's d orbitals hold 8.23 electrons, and dxy + dx²−y² − (dxz + dyz)/2 − dz² is 0.00, with z along the axis of Vzz. These counts move charge from anions to cations, so they compare only between sites with like neighbours, and to about 0.03 electron. A positive imbalance makes Vzz more positive, but uneven p orbitals, which aren't counted, often outweigh it.", "The gradient at Ir is less sure than the known error says.", "At Sc and Al, a coarser mesh of k-points may change the gradient by up to a quarter, or by 0.04 × 10²¹ V/m² where it is small."]}, "run_times": {"this_property": ["r²SCAN single point with electric field gradients (8 atoms, 2,880 k-points): 63 s on 4 vCPUs (Intel Xeon).", "r²SCAN single point with electric field gradients on a coarser k-mesh as a check (8 atoms, 1,344 k-points): 42 s on 4 vCPUs (Intel Xeon).", "r²SCAN single point (8 atoms, 800 k-points): 41 s on 4 vCPUs (Intel Xeon).", "Together these used 9.7 vCPU-minutes."]}}